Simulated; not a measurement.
{"formula": "Ta3Nb4Zn", "space_group": "P4/mmm", "property": "electric field gradients and quadrupole couplings", "method": {"name": "r²SCAN", "program": "dft", "known_error": "In our tests on 74 crystals, 83 quadrupole couplings of various elements lay typically 10% from the measured ones, and within 25% four times in five, though small ones can be far off."}, "notes": ["The gradients are for atoms at rest. Vzz is the tensor's principal value of largest size. A coupling is the size of eQVzz/h, for the isotope's tabulated quadrupole moment Q (Stone, IAEA, INDC(NDS)-0833, 2021). A site's number counts its element's sites in the structure's order.", "Spin–orbit coupling is left out, which can move the gradients at and beside Ta. In our tests it moved some heavy elements' by next to nothing, and Bi's in Bi₂Se₃ by over half."], "caution": "Some of these results are doubtful; see the notes after them.", "values": {"sites": {"Ta1": {"Vzz_1e21_V_per_m2": -3.73, "asymmetry": 0.0, "isotope": "181Ta", "quadrupole_coupling_size_MHz": 286, "highest_NQR_line_MHz": 61.3}, "Ta2": {"Vzz_1e21_V_per_m2": 3.53, "asymmetry": 0.0, "isotope": "181Ta", "quadrupole_coupling_size_MHz": 271, "highest_NQR_line_MHz": 58.0}, "Nb1": {"Vzz_1e21_V_per_m2": 0.85, "asymmetry": 0.0, "Vzz_axis": "along c", "isotope": "93Nb", "quadrupole_coupling_size_MHz": 6.6, "highest_NQR_line_MHz": 1.1}, "Nb2": {"Vzz_1e21_V_per_m2": 4.66, "asymmetry": 0.0, "Vzz_axis": "along c (towards a neighbouring Nb)", "isotope": "93Nb", "quadrupole_coupling_size_MHz": 36.0, "highest_NQR_line_MHz": 6.01}, "Zn": {"Vzz_1e21_V_per_m2": -0.28, "asymmetry": 0.0, "isotope": "67Zn", "quadrupole_coupling_size_MHz": 0.828, "highest_NQR_line_MHz": 0.248}}}, "structure": {"cell": {"a": 3.336, "c": 12.57}, "sites": [["Ta", "1a", 0, 0, 0], ["Ta", "2g", 0, 0, 0.2586], ["Nb", "2h", 0.5, 0.5, 0.1309], ["Nb", "2h", 0.5, 0.5, 0.3861], ["Zn", "1b", 0, 0, 0.5]], "relaxed_in": "r²SCAN", "starting_structure": "a calculated one from the Alexandria database"}, "ground_state": {"method": "r²SCAN", "program": "dft", "energy_above_hull_meV_per_atom": 36, "magnetic_order": "none"}, "notes_on_the_results": {"notes": ["By Löwdin's projections, Nb1's d orbitals hold 4.42 electrons, and dxy + dx²−y² − (dxz + dyz)/2 − dz² is +0.04, with z along the axis of Vzz; Nb2's d orbitals hold 4.58 electrons, and dxy + dx²−y² − (dxz + dyz)/2 − dz² is −0.07, with z along the axis of Vzz. These counts move charge from anions to cations, so they compare only between sites with like neighbours, and to about 0.03 electron. A positive imbalance makes Vzz more positive, but uneven p orbitals, which aren't counted, often outweigh it.", "At Ta1, Ta2 and Zn, a coarser mesh of k-points may change the gradient by up to a quarter, or by 0.04 × 10²¹ V/m² where it is small."]}, "run_times": {"this_property": ["r²SCAN single point with electric field gradients (8 atoms, 2,890 k-points): 14 s on 16 vCPUs (AMD EPYC).", "r²SCAN single point with electric field gradients (8 atoms, 1,350 k-points): 27 s on 4 vCPUs (AMD EPYC).", "r²SCAN single point (8 atoms, 676 k-points): 23 s on 4 vCPUs (AMD EPYC).", "Together these used 7.1 vCPU-minutes."]}}